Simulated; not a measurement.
{"property": "adsorption energy", "adsorbate": "ClF3", "adsorbate_name": "chlorine trifluoride", "adsorbate_formula": "ClF3", "surface": "bare C54-TiSi₂(001)", "series": ["Adsorption of fluorinating gases on bare C54-TiSi₂(001), changing the gas", "Adsorption of the compounds MF3 on bare C54-TiSi₂(001), changing the central atom M", "Adsorption of ClF3 on bare silicides and aluminides, changing the compound"], "definition": "The energy of the slab with one adsorbate, less those of the relaxed clean slab and the free adsorbate, so that a negative one means binding. It has no zero-point, thermal or spin–orbit term.", "method": "Plane-wave PAW DFT, with a dipole correction and Gaussian smearing of 0.2 eV, extrapolated to none. r²SCAN+rVV10 relaxed the slabs at a cutoff of 570 eV with a shifted 2×2 mesh, and their energies are single points with a Γ-centred 3×3 mesh. rev-vdW-DF2, vdW-DF2 and optB88-vdW each relaxed the lowest structure and its references again, with no search of its own (so a looser form may be lower in it) and with the slab scaled to its own lattice, at 510 eV (570 for vdW-DF2 and optB88-vdW). The free adsorbate is in a box, at Γ with 0.01 eV of smearing. The DFT code's cutoffs are the middle of a smooth edge, and its single points have its search for lower electronic states. The slab's runs have no spin.", "slab": "The slab was cut from the bulk crystal, with 4 atomic layers. The lowest 2 are held at the bulk's places. Its cell has 32 Ti and 64 Si, and one adsorbate on one side, which is 0.64 per nm².", "search": "The learned potential PET-MAD with D3 and another learned potential proposed poses from 208 starts and 48 further moves. DFT took a few steps in 6 trials, and went on to relax 3. The search was for the whole molecule, and didn't look for its reactions, whose products may lie much lower. Starts were put in contact, so a barrier may lie between the gas and a structure here.", "known_errors": "This sort of face wasn't checked against measurements. On others r²SCAN+rVV10 mostly bound small adsorbates too strongly, with mean errors of 23% for atoms, radicals and CO on bare metals, 31% for other molecules there and 41% on bare conducting compounds. Against the RPA on its own structures, on Cu, Ru, Mo and TiN, r²SCAN+rVV10 bound molecules more strongly by 0.42 eV on average (44%, in 38 cases), and atoms and radicals by 0.45 eV (12%, in 17). rev-vdW-DF2 did so by 21% and 13%. In 70 random cases, two searches that were at least as thorough as this one differed by over 0.05 eV in five (by up to 1.2 eV, or about 50%), and in a sixth only one of them found a minimum with the molecule whole. So a lower structure is missed in a few per cent or more. In 25 cases, 1.3 to 2 times the area moved the energy by 0.02 eV on average (1%), and 0.19 at most. On ten metallic faces two more held layers moved CO's and O's energies by 0.06 eV on average (2%), and by 0.13 at most.", "notes": ["This four-layer slab takes a slight (2×1) distortion, which is calculated and not a measured one.", "The energies here count from a higher, metastable form."], "outcome": "No start stayed whole when DFT relaxed it, even one that began with no bond to the surface, so there is no value for the whole adsorbate. The rest is for the lowest product of those starts or of the same at other sites, which needn't be the lowest that there is.", "energy_of_that_product_eV": {"r²SCAN+rVV10": -15.04, "rev-vdW-DF2": -14.26, "vdW-DF2": null, "optB88-vdW": -14.53}, "why_null": {"vdW-DF2": "The slab doesn't keep its form in that functional, where atoms of the clean one moved by up to 1.0 Å."}, "agreement": "The 3 functionals agree on the sign. They span 0.78 eV, or 5% of r²SCAN+rVV10's value.", "in_r²SCAN+rVV10": {"geometry": {"about": "A bond here is a distance within 0.4 Å of the sum of two covalent radii, or 0.3 Å with H.", "binding": "It is split into Cl (bonded to the surface's Ti) and 3 × F (bonded to the surface's Ti). Within the adsorbate 3 Cl–F bonds opened. Within the slab 1 Si–Si bond opened.", "bonds_to_the_surface": {"adsorbate F (which had bonds to 1 Cl) to surface Ti": {"ang": [1.79, 1.79, 1.79], "bond_index_ICOBI": [0.82, 0.82, 0.82]}, "adsorbate Cl (which had bonds to 3 F) to surface Ti": {"ang": [2.25], "bond_index_ICOBI": [0.85]}}, "height_of_its_lowest_F_over_the_outermost_Si_and_Ti_ang": 1.96, "largest_move_in_the_slab_but_for_H_ang": {"Si": 0.38}, "shortest_distance_to_its_periodic_images_ang": 4.56}, "rVV10's_term_within_the_whole_eV": -0.21, "bader_charges_e": {"net_on_the_adsorbate's_atoms": -2.62, "at_its_closest_bonds_before_and_after": {"adsorbate F (which had bonds to 1 Cl)": [-0.37, -0.67], "adsorbate Cl (which had bonds to 3 F)": [1.31, -0.61], "surface Ti": [1.23, 1.53]}}, "dipole_of_the_free_adsorbate_debye": 0.57, "work_function_clean_and_covered_eV": [3.84, 4.98], "d_band_centre_of_the_clean_site_from_the_fermi_level_eV": {"Ti": 0.97}, "other_relaxed_structures": [{"binding": "It is split into Cl (bonded to the surface's Ti), F (bonded to the surface's Si and Ti) and 2 × F (bonded to the surface's Ti). Within the adsorbate 3 Cl–F bonds opened. Within the slab 2 Si–Si bonds opened.", "energy_from_the_same_zero_eV": -14.43}], "structure": {"about": "In Å, from the slab's nearest atom, with z along the outward normal.", "cell_ang": [[12.547, 0.0, 0.0], [-1.763, 12.492, 0.0], [0.0, 0.0, 27.0]], "adsorbate": ["Cl -8.21 1.63 2.22", "F -3.65 3.23 1.80", "F 0.11 -0.03 1.78", "F -4.43 -1.62 1.80"], "nearest_atoms_of_the_slab": ["Ti 0.00 0.00 0.00", "Ti -3.61 3.15 0.01", "Ti -4.49 -1.54 0.01", "Ti -8.09 1.60 -0.03", "Si -4.47 5.77 -0.19", "Si -3.62 -4.17 -0.19", "Si -0.81 2.50 -0.23", "Si 0.89 -2.68 -0.15", "Si -2.76 0.69 -0.24", "Si -5.33 0.92 -0.25", "Si 2.73 -0.73 -0.25", "Si -1.87 5.37 -0.25", "Si -6.22 -3.77 -0.25", "Si -1.70 -2.22 -0.25", "Si -6.40 3.82 -0.25", "Si 1.76 2.34 -0.25", "Si -7.26 -0.90 -0.23", "Si -8.99 4.30 -0.14"]}}, "as_the_other_functionals_relaxed_it": {"rev-vdW-DF2": {"lattice_longer_by_percent": 0.6, "binding": "It is split into Cl (bonded to the surface's Ti) and 3 × F (bonded to the surface's Ti). Within the adsorbate 3 Cl–F bonds opened.", "bond_from_its_Cl_to_Ti_ang": 2.25}, "optB88-vdW": {"lattice_longer_by_percent": 1.0, "bond_from_its_Cl_to_Ti_ang": 2.25}}, "orbital_levels_from_the_vacuum_eV": {"about": "An empty level within 1.2 eV of the vacuum is left out.", "r²SCAN+rVV10": {"free_adsorbate": {"highest_filled": -8.42, "lowest_empty": -4.98}}}, "runs_below": "They are those on the slab with its adsorbate, and any that ran out of memory. The references' had like inputs, and are left out with their warnings. The first steps were stopped after six on purpose, which the DFT code can call a failure.", "run_times": ["relaxations with a learned potential, and not DFT (100 atoms): 40 s on one shared H100.", "search for poses with the learned potential PET-MAD-S 1.6.0 and D3 (100 atoms): 605 s on 16 vCPUs (Intel Xeon).", "r²SCAN+rVV10 first steps from several poses in the DFT code, 2 runs (100 atoms): 344 to 947 s each on 8 vCPUs (AMD EPYC, Intel Xeon).", "r²SCAN+rVV10 relaxation, 2 runs (100 atoms): 686 to 957 s each on 8 vCPUs (AMD EPYC, Intel Xeon).", "r²SCAN+rVV10 single point, 2 runs (100 atoms): 354 to 894 s each on 16 vCPUs (Intel Xeon).", "rev-vdW-DF2 relaxation (100 atoms): 309 s on 8 vCPUs (Intel Xeon).", "rev-vdW-DF2 single point (100 atoms): 65 s on 16 vCPUs (Intel Xeon).", "vdW-DF2 relaxation (100 atoms): 647 s on 8 vCPUs (Intel Xeon).", "vdW-DF2 single point (100 atoms): 83 s on 16 vCPUs (Intel Xeon).", "optB88-vdW relaxation (100 atoms): 256 s on 8 vCPUs (AMD EPYC).", "optB88-vdW single point (100 atoms): 163 s on 16 vCPUs (Intel Xeon)."]}